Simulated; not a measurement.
{"formula": "Ba(BF4)3", "space_group": "P6_3/m", "property": "plasma frequency and Fermi velocity", "method": {"name": "r²SCAN", "program": "The DFT code and BoltzTraP2 26.3.1", "known_error": "In our tests on 28 metals, its plasma frequencies missed the measured ones by 13% in the median and were mostly too high, most of all in the magnets Fe and FeSn, at 1.7 and 2.6 times the measured."}, "notes": ["BoltzTraP2 interpolated the bands from 144 irreducible k-points. The sums over the Fermi surface are at 300 K, without spin–orbit coupling. The plasma frequency is Drude's, unscreened. All electrons are taken to have one mean free path λ, which isn't calculated. Correlations that make electrons heavier are left out.", "These are the figures of the magnetic order that is given, and can change much with that order.", "The remaining notes are on the crystal's structure and ground state.", "Without a U, r²SCAN can turn an insulating oxide or halide with moments into a metal.", "r²SCAN can give a metal moments that are too large, or that the real one lacks, and can choose the wrong order."], "caution": "Some of these results are doubtful; see the notes after them.", "values": {"plasma_frequency_eV": 0.18, "rms_fermi_velocity_1e5_m_per_s": 0.14, "resistivity_times_mean_free_path_1e-16_ohm_m2": 226, "lowest_plasma_frequency_eV": 0.14, "highest_plasma_frequency_eV": 0.25, "resistivity_times_mean_free_path_along_best_axis_1e-16_ohm_m2": 124, "resistivity_times_mean_free_path_along_worst_axis_1e-16_ohm_m2": 385, "spin_polarisation_of_current_percent": -100}, "structure": {"cell": {"a": 9.37, "c": 6.463}, "sites": [["Ba", "2c", "1/3", "2/3", 0.25], ["B", "6h", 0.3957, 0.1012, 0.25], ["F", "6h", 0.0073, 0.4645, 0.25], ["F", "6h", 0.225, 0.0154, 0.25], ["F", "12i", 0.2014, 0.7499, 0.573]], "relaxed_in": "r²SCAN", "starting_structure": "a calculated one from the Alexandria database"}, "ground_state": {"method": "r²SCAN", "program": "dft", "energy_above_hull_meV_per_atom": 65, "magnetic_order": "ferromagnetic", "kind_of_order_is_decided_in_this_method": false}, "notes_on_the_results": {"notes": ["The plasma frequency is 0.14 eV in the ab plane and 0.25 along c, with a root mean square of 0.18.", "The resistivity times λ is 385 × 10⁻¹⁶ Ω m² in the ab plane and 124 along c, with a harmonic mean of 226.", "The mean plasma frequency is 0.00 eV for the majority spin and 0.18 eV for the minority spin, which add in squares. In these sums the two spins have 0.00 and 1.05 states per eV and atom. With one relaxation time, the current's spin polarisation is 100%, in favour of the minority spin.", "A plasma frequency under 0.2 eV may be mostly the k-mesh's noise.", "The remaining notes are on the crystal's structure and ground state.", "The magnetic order is undecided, since a rougher run with opposed spins, which are slight within the atomic spheres, ended near or below parallel spins and wasn't followed up.", "The ground state's Fermi level lies less than 0.1 eV below a gap of about 9.3 eV, with 2 holes between them for every 32 atoms."]}, "run_times": {"this_property": ["r²SCAN single point with band energies, 5 runs (32 atoms, 216 k-points, spin-polarised): from 29 s (bands at 20 k-points) to 1.9 min (bands at 320 k-points) on 16 vCPUs (AMD EPYC), summing to 6.6 min.", "BoltzTraP2, band interpolation and Boltzmann transport, 3 runs (32 atoms): from 4 s (28 bands, 20 irreducible k-points) to 5 s (29 bands, 144 irreducible k-points) on 4 vCPUs (Intel Xeon), summing to 13 s.", "Together these used 1.8 vCPU-hours."]}}